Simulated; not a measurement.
{"formula": "C20H18N4O15P2V4", "space_group": "P-1", "property": "magnetic ground state among collinear orders", "method": {"name": "r²SCAN+rVV10", "program": "dft", "known_error": "On insulators without a U in our tests, it told rightly whether a magnet has a net moment or is an antiferromagnet in 124 of 135, missed measured ordered moments by 0.4 μB on average, and gave an order to 9 of 22 that really have none. Its competing phases and elements may have used one too. Put on one zero, their energies agreed within 0.13 meV per atom in nine of ten, but about one magnetic run in fifty ended in another state."}, "notes": ["The moments are spins alone, and a site's is that within a sphere whose radius is about 0.4 of its atom's shortest bond.", "A label such as V1 counts that element's sites, in the structure's order.", "Without a U, the gap in r²SCAN+rVV10 of a compound with moments on an open d shell can be several times too narrow."], "caution": "Some of these results are doubtful; see the notes after them.", "values": {"magnetic_order": "antiferromagnetic", "kind_of_order_is_decided_in_this_method": true, "net_moment_μB_per_formula_unit": 0.0, "site_moments_μB": {"V1": [0.04, -0.04], "V2": [0.64, -0.64], "O8": [0.11, -0.11]}, "list_of_orders": [{"order": "spins opposed in none of the V2–V2 pairs at 4.82 Å, none at 5.82 Å, all at 7.25 Å and none at 7.97 Å", "energy_meV_per_magnetic_atom": -1.0}, {"order": "spins opposed in none of the V2–V2 pairs at 4.82 Å, all at 5.82 Å, none at 7.25 Å and all at 7.97 Å", "energy_meV_per_magnetic_atom": -1.0}, {"order": "spins opposed in none of the V2–V2 pairs at 4.82 Å, none at 5.82 Å, all at 7.25 Å and all at 7.97 Å", "energy_meV_per_magnetic_atom": -1.0}, {"order": "spins opposed in none of the V2–V2 pairs at 4.82 Å, all at 5.82 Å, none at 7.25 Å and none at 7.97 Å", "energy_meV_per_magnetic_atom": -0.9}, {"order": "the ground state's order (spins opposed in all of the V2–V2 pairs at 4.82 Å, all at 5.82 Å, all at 7.25 Å and all at 7.97 Å)", "energy_meV_per_magnetic_atom": -0.9}, {"order": "parallel spins", "energy_meV_per_magnetic_atom": 0}]}, "structure": {"cell": {"a": 8.232, "b": 9.093, "c": 9.532, "alpha": 96.78, "beta": 110.17, "gamma": 99.13}, "sites": [["N", "2i", 0.369, 0.0912, 0.7127], ["N", "2i", 0.4355, 0.6917, 0.3506], ["H", "2i", 0.0166, 0.7679, 0.4103], ["H", "2i", 0.0467, 0.5757, 0.7908], ["H", "2i", 0.0668, 0.7854, 0.6874], ["H", "2i", 0.1976, 0.9649, 0.3345], ["H", "2i", 0.2256, 0.4723, 0.5221], ["H", "2i", 0.2393, 0.4994, 0.2671], ["H", "2i", 0.3005, 0.9946, 0.8743], ["H", "2i", 0.3543, 0.1331, 0.2832], ["H", "2i", 0.4398, 0.658, 0.7507], ["V", "2i", 0.0278, 0.8128, 0.0206], ["V", "2i", 0.4463, 0.7249, 0.1215], ["C", "2i", 0.1144, 0.8591, 0.4952], ["C", "2i", 0.1424, 0.8677, 0.6481], ["C", "2i", 0.2148, 0.9689, 0.4525], ["C", "2i", 0.2711, 0.9846, 0.7534], ["C", "2i", 0.3192, 0.5638, 0.511], ["C", "2i", 0.324, 0.5794, 0.3695], ["C", "2i", 0.3408, 0.0847, 0.5633], ["C", "2i", 0.4378, 0.6672, 0.6379], ["C", "2i", 0.4458, 0.2158, 0.3811], ["C", "2i", 0.4519, 0.2058, 0.5275], ["P", "2i", 0.2204, 0.4251, 0.8775], ["O", "1a", 0, 0, 0], ["O", "2i", 0.0324, 0.2924, 0.1455], ["O", "2i", 0.0983, 0.4968, 0.7498], ["O", "2i", 0.1045, 0.2708, 0.8789], ["O", "2i", 0.2406, 0.8184, 0.1175], ["O", "2i", 0.2757, 0.5272, 0.0309], ["O", "2i", 0.3642, 0.3919, 0.8228], ["O", "2i", 0.4808, 0.7917, 0.9846]], "relaxed_in": "r²SCAN+rVV10", "starting_structure": "a measured one from the Crystallography Open Database"}, "ground_state": {"method": "r²SCAN+rVV10", "program": "dft", "energy_above_hull_meV_per_atom": 179}, "notes_on_the_results": {"notes": ["By their coarse meshes of k-points, the list's energies can be several meV off.", "Spins are opposed in all of the V2–V2 pairs at 4.82 Å and in all at 5.82 Å. The spins form alternating (010) layers, 4.0 to 4.9 Å apart.", "This is the lowest state found from 17 collinear starts. The list's distances and energies, per magnetic atom, are from rougher runs with fewer k-points, on the structure relaxed from parallel spins. With the two compared states relaxed and with the full k-points, this state lies 0.9 meV per magnetic atom below parallel spins. The order that is lowest in the list has no final run to set against this one, so the pattern of the opposed spins is in doubt. The list leaves out further states, from −0.8 up. The atoms that count as magnetic here are half of the V."]}}